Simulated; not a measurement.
{"formula": "NiI3", "space_group": "R-3", "property": "magnetic ground state among collinear orders", "method": {"name": "r²SCAN+U+rVV10 (U = 2.4 eV on Ni)", "program": "dft", "known_error": "On oxides and halides with a U in our tests, it told rightly whether a magnet has a net moment or is an antiferromagnet in 158 of 184, missed measured ordered moments by 0.3 μB on average, and gave an order to 10 of 11 that really have none. Its competing phases and elements may have used any of our builds. Put on one zero, their energies agreed within 0.13 meV per atom in nine of ten, but about one magnetic run in fifty ended in another state."}, "notes": ["The moments are spins alone, and a site's is that within a sphere whose radius is about 0.4 of its atom's shortest bond.", "The values with spin–orbit coupling rest on a further run, with no atom moved and the spins started along c. All the others leave it out."], "caution": "Some of these results are doubtful; see the notes after them.", "values": {"magnetic_order": "antiferromagnetic", "kind_of_order_is_decided_in_this_method": false, "net_moment_μB_per_formula_unit": 0.0, "site_moments_μB": {"Ni": [1.39, -1.39], "I": [0.04, -0.04]}, "with_spin_orbit": {"sizes_of_spin_moments_μB": {"Ni": 1.39}}, "without_it_on_the_same_k_points": {"sizes_of_spin_moments_μB": {"Ni": 1.39}}, "list_of_orders": [{"order": "parallel spins", "energy_meV_per_magnetic_atom": 0}, {"order": "the ground state's order (spins opposed in none of the Ni–Ni pairs at 3.79 Å and all at 6.85 Å)", "energy_meV_per_magnetic_atom": 1.3}, {"order": "spins opposed in 1/3 of the Ni–Ni pairs at 3.79 Å and all at 6.85 Å", "energy_meV_per_magnetic_atom": 22}, {"order": "spins opposed in 1/3 of the Ni–Ni pairs at 3.79 Å and none at 6.85 Å", "energy_meV_per_magnetic_atom": 22}, {"order": "spins opposed in all of the Ni–Ni pairs at 3.79 Å and none at 6.85 Å", "energy_meV_per_magnetic_atom": 66}]}, "structure": {"cell": {"a": 6.566, "c": 20.596}, "sites": [["Ni", "6c", 0, 0, 0.1664], ["I", "18f", 0.0012, 0.3419, 0.4215]], "relaxed_in": "r²SCAN+U+rVV10 (U = 2.4 eV on Ni)", "starting_structure": "a calculated one, made by putting other elements into a structure from the Materials Project or the Crystallography Open Database and relaxing it with the learned potential PET-OMat"}, "ground_state": {"method": "r²SCAN+U+rVV10", "program": "dft", "energy_above_hull_meV_per_atom": 126}, "notes_on_the_results": {"notes": ["By their coarse meshes of k-points, the list's energies can be several meV off.", "The magnetic order is undecided, since the lowest states are too close to rank with confidence. One of them has a net moment of 1.2 μB per formula unit, and the values are for another. Spins are parallel out to 6.57 Å, and opposed in all of the Ni–Ni pairs at 6.85 Å and in none at 7.58 Å. The spins form alternating (001) layers, 6.9 Å apart.", "This is the lowest state found from 13 collinear starts. The list's distances and energies, per Ni, are from rougher runs with fewer k-points, on the structure relaxed from parallel spins. With the full k-points, and relaxed only where that promised a gain, this state lies 1.4 meV per Ni below parallel spins. Relaxing this order promised next to no gain, so its structure is the one to which the parallel start relaxed. The list leaves out further states, from +36 up.", "The electrons with a U may settle in several states, and this is the lowest that a search found in this cell.", "The crystal comes out as a metal with its U, which suits insulators: a U favours moments, and an order of charges or orbitals that would open a gap can be missed."]}}